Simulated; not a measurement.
{"formula": "C11H13F3O7", "space_group": "P2_1", "property": "band gap", "method": {"name": "HSE06, without phonons or spin–orbit coupling, but for the values that name the coupling", "program": "dft", "known_error": "In our tests on crystals of molecules or rare-gas atoms, HSE06's gap was 2 to 4.6 eV narrower than our G₀W₀'s and 3.8 narrower than one measured band gap, though 0.3 above one edge of absorption."}, "notes": ["Coordinates of k are in the reciprocal axes of the conventional cell."], "structure": {"cell": {"a": 5.483, "b": 13.574, "c": 8.95, "beta": 103.07}, "sites": [["C", "2a", -0.0011, 0, 0.4456], ["C", "2a", -0.0105, 0.1728, 0.4332], ["C", "2a", 0.0274, 0.9903, 0.2815], ["C", "2a", 0.0251, 0.1762, 0.2694], ["C", "2a", 0.0935, 0.8285, 0.1954], ["C", "2a", 0.089, 0.339, 0.1856], ["C", "2a", 0.1474, 0.0818, 0.2319], ["C", "2a", 0.2526, 0.0864, 0.8403], ["C", "2a", 0.2926, 0.7542, 0.1933], ["C", "2a", 0.2903, 0.4122, 0.1827], ["C", "2a", 0.323, 0.0791, 0.0103], ["H", "2a", 0.1584, 0.6865, 0.8072], ["H", "2a", 0.2072, 0.1634, 0.8122], ["H", "2a", 0.1566, 0.4771, 0.7928], ["H", "2a", 0.1782, 0.9953, 0.5295], ["H", "2a", 0.2196, 0.6961, 0.1117], ["H", "2a", 0.0887, 0.0417, 0.7929], ["H", "2a", 0.221, 0.4689, 0.0978], ["H", "2a", 0.3475, 0.0831, 0.2855], ["H", "2a", 0.3434, 0.4453, 0.2969], ["H", "2a", 0.3542, 0.7233, 0.3084], ["H", "2a", 0.4544, 0.7893, 0.1641], ["H", "2a", 0.4099, 0.0651, 0.7925], ["H", "2a", 0.4552, 0.3766, 0.1588], ["O", "2a", 0.1333, 0.8506, 0.8624], ["O", "2a", 0.128, 0.5887, 0.5346], ["O", "2a", 0.127, 0.3202, 0.8626], ["O", "2a", 0.1153, 0.0781, 0.0687], ["O", "2a", 0.1927, 0.91, 0.2745], ["O", "2a", 0.1904, 0.2546, 0.2548], ["O", "2a", 0.4665, 0.5779, 0.9112], ["F", "2a", 0.1515, 0.7485, 0.5389], ["F", "2a", 0.1521, 0.427, 0.5229], ["F", "2a", 0.2176, 0.1817, 0.5336]], "relaxed_in": "r²SCAN+rVV10", "starting_structure": "a measured one from the Crystallography Open Database"}, "values": {"band_gap_eV": 6.92, "gap_type": "indirect", "valence_top_at": "zone-boundary point k = (0, 0, 0.5)", "conduction_bottom_at": "zone-boundary point k = (0.5, 0, 0)", "least_direct_gap_eV": 7.01, "least_direct_gap_at": "zone-boundary point k = (0.5, 0, 0)", "band_gap_with_spin_orbit_eV": 6.92}, "ground_state": {"method": "r²SCAN+rVV10", "program": "dft", "energy_above_hull_meV_per_atom": 235, "band_gap_eV": 5.56, "magnetic_order": "none"}, "notes_on_the_results": {"notes": ["Spin–orbit coupling doesn't change the gap in r²SCAN on this structure, and so is taken not to change HSE06's.", "The remaining notes are on the crystal's structure and ground state.", "Its volume ends 7% smaller than in the measured structure from which it began. The calculation leaves out thermal and zero-point expansion."]}, "run_times": {"this_property": ["HSE06 single point with band energies (68 atoms, 12 k-points, bands at 6 k-points): 45 s on 32 vCPUs (Intel Xeon).", "r²SCAN single point, 2 runs (68 atoms): 20 s (16 k-points) and 52 s (72 k-points) on 16 vCPUs (Intel Xeon).", "r²SCAN single point with band energies, 3 runs (68 atoms, 16 k-points): from 39 s (bands at 43 k-points) to 95 s (bands at 93 k-points) on 16 vCPUs (Intel Xeon), summing to 3.2 min.", "r²SCAN+SOC single point with band energies (68 atoms, 16 k-points, with a search for the band edges over many further k-points): 4.0 min on 16 vCPUs (Intel Xeon).", "Together these used 2.6 vCPU-hours.", "Of these, the runs added for a study of the band edges with spin–orbit coupling (methods run: r²SCAN, r²SCAN+SOC) used 2.2 vCPU-hours.", "A calculation may also rest on runs that weren't added for it."]}}